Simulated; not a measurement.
{"formula": "LaMnTeO6", "space_group": "C2/c", "property": "electric field gradients and quadrupole couplings", "method": {"name": "r²SCAN+U (U = 1.7 eV on Mn)", "program": "dft", "known_error": "In our tests on 74 crystals, none a known magnet or with a U, 83 quadrupole couplings lay typically 10% from the measured ones, but small ones can be far off, and in four salts with nearly degenerate d orbitals Fe's Mössbauer splittings were mostly 1.6 to 3 times too large."}, "notes": ["The gradients are for atoms at rest. Vzz is the tensor's principal value of largest size. A coupling is the size of eQVzz/h, for the isotope's tabulated quadrupole moment Q (Stone, IAEA, INDC(NDS)-0833, 2021). A site's number counts its element's sites in the structure's order.", "Spin–orbit coupling is left out, which can move the gradients at and beside Te. In our tests it moved some heavy elements' by next to nothing, and Bi's in Bi₂Se₃ by over half.", "The gradients are those of the magnetic state, whose order, uneven filling of the orbitals or slight distortion can give a site a gradient or an asymmetry that the structure's symmetry forbids. Where it makes a site's atoms differ, the largest is given. An NQR line leaves out the hyperfine field of that order, which would split it.", "The remaining notes are on the crystal's structure and ground state.", "In our tests on oxides, the gap in r²SCAN with a U missed measured ones by 0.5 eV on average, and was about as often too wide as too narrow.", "r²SCAN+U can choose the wrong magnetic order, or give one to a crystal that really has none.", "With a U, an order of the d orbitals can distort a crystal far more than it really does."], "caution": "Some of these results are doubtful; see the notes after them.", "structure": {"cell": {"a": 5.342, "b": 8.825, "c": 10.396, "beta": 91.5}, "sites": [["La", "4a", 0, 0, 0], ["Mn", "4e", 0, 0.3284, 0.25], ["Te", "4e", 0, 0.6646, 0.25], ["O", "8f", 0.1253, 0.4956, 0.3534], ["O", "8f", 0.1617, 0.1962, 0.8628], ["O", "8f", 0.1936, 0.1766, 0.3478]], "relaxed_in": "r²SCAN+U (U = 1.7 eV on Mn)", "starting_structure": "a calculated one from the Open Quantum Materials Database"}, "values": {"sites": {"La": {"Vzz_1e21_V_per_m2": -11.6, "asymmetry": 0.23, "isotope": "139La", "quadrupole_coupling_size_MHz": 57.9, "highest_NQR_line_MHz": 12.4}, "Mn": {"Vzz_1e21_V_per_m2": -4.89, "asymmetry": 0.43, "Vzz_axis": "at 90° to its shortest bond (to O)", "isotope": "55Mn", "quadrupole_coupling_size_MHz": 39.0, "highest_NQR_line_MHz": 11.3}, "Te": {"Vzz_1e21_V_per_m2": 6.04, "asymmetry": 0.19}, "O1": {"Vzz_1e21_V_per_m2": 8.62, "asymmetry": 0.85, "isotope": "17O", "quadrupole_coupling_size_MHz": 5.33, "highest_NQR_line_MHz": 1.44}, "O2": {"Vzz_1e21_V_per_m2": 10.7, "asymmetry": 0.2, "isotope": "17O", "quadrupole_coupling_size_MHz": 6.64, "highest_NQR_line_MHz": 1.98}, "O3": {"Vzz_1e21_V_per_m2": 9.34, "asymmetry": 0.8, "isotope": "17O", "quadrupole_coupling_size_MHz": 5.78, "highest_NQR_line_MHz": 1.58}}}, "ground_state": {"method": "r²SCAN+U", "program": "dft", "energy_above_hull_meV_per_atom": 0, "magnetic_order": "ferromagnetic", "kind_of_order_is_decided_in_this_method": false}, "notes_on_the_results": {"notes": ["By Löwdin's projections, Mn's d orbitals hold 5.02 electrons, and dxy + dx²−y² − (dxz + dyz)/2 − dz² is −0.43, with z along the axis of Vzz. These counts move charge from anions to cations, so they compare only between sites with like neighbours, and to about 0.03 electron. A positive imbalance makes Vzz more positive, but uneven p orbitals, which aren't counted, often outweigh it.", "Where the asymmetry is near 1, Vzz's sign and axis say little.", "The remaining notes are on the crystal's structure and ground state.", "The crystal's relaxation began in space group P-31c with 18 atoms in the primitive cell, and didn't keep that symmetry.", "The magnetic order is undecided, since the lowest states are too close to rank with confidence.", "The gap depends on the order: in r²SCAN+U and on the same k-points, another state, with opposed spins and no net moment, has a gap that is 0.16 eV wider.", "The electrons with a U may settle in several states, and this is the lowest that a search found in this cell."]}, "run_times": {"this_property": ["r²SCAN+U single point with electric field gradients (18 atoms, 180 k-points, spin-polarised): 37 s on 16 vCPUs (AMD EPYC).", "r²SCAN+U single point (18 atoms, 180 k-points, spin-polarised): 42 s on 16 vCPUs (AMD EPYC).", "Together these used 21 vCPU-minutes."]}}